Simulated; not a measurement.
{"material": "In₂Se₃-oct on Bi₂Te₂S", "family": "stacked monolayers of unlike semiconductors", "design": {"first": "Bi2Te2S", "second": "In2Se3-oct"}, "what": "The band offsets of one monolayer on another. The barrier for an electron is the second sheet's conduction edge less the first's, and for a hole the first's valence edge less the second's. Where a sheet's two faces are of different elements, the one named last faces the other sheet. A polar sheet's free structure may be given either way up. No sheet's stability was tested. Structures are Cartesian, in Å.", "method": "The programs are VASP 6.6.1 (our patched build r9) and our DFT code, both without spin polarisation. Each free sheet is relaxed in r²SCAN+rVV10 in VASP, within its structure type, after a rough relaxation in PBEsol. Its band edges against the vacuum are from HSE06 in VASP, plus a shift by spin–orbit coupling. Its r²SCAN edges, which are given for comparison, are also VASP's, without the coupling. For Bi₂Te₂S, the spin–orbit shift is the difference between HSE06's bands with and without the coupling, in our DFT code. That sheet's bands are then interpolated onto a finer k-mesh, with the help of r²SCAN's bands with the coupling, also from our DFT code. For In₂Se₃-oct, the spin–orbit shift is from r²SCAN in VASP. The rise in the vacuum level across In₂Se₃-oct is from HSE06 in VASP, without the coupling. A slightly strained common cell gives the spacing, the binding and the dipole that joining makes, which is added to the offsets. The stack is relaxed in r²SCAN+rVV10 in VASP, with no dipole correction. Its binding and dipole are from single points in r²SCAN+rVV10 in our DFT code, with a dipole correction and without spin–orbit coupling. The common cell stands for a twisted or incommensurate stack, on which the spacing and binding depend. The sheets' mixing of states and screening of each other are left out, as are excitons, and an alloy is one ordered cell. The check against measurements used only VASP, with spin–orbit shifts from r²SCAN, so the steps in our DFT code are untested against measurement.", "check_against_measurements": {"summary": "No barrier for electrons was scored against a measurement in this family. Five between dichalcogenides of Mo, W or Pt were missed by 0.07 eV on average (Baranowski 2017, Li 2021, Catanzaro 2023, Zhao 2024, Zhang 2025). The one that was found for another sheet, from MoS₂ into BN, is converted from two measurements for holes that disagree (Xing 2020, Huberich 2026), and the calculation is 1.3 eV under their mean. The barrier for holes failed its check, mostly through doubtful measurements that it missed by up to 2.8 eV, as from WSe₂ into SnS₂ (Zribi 2019). It was 0.4 to 0.5 eV too small into BN from three dichalcogenides (Ulstrup 2019, Sushko 2020, Magorrian 2022), and 0.4 too large from MoSe₂ into PbI₂ (Xiao 2020). From WS₂ into GaS it is 0.97 eV, against 0.58 for stoichiometric GaS and 0.92 for a sulphur-poor film (Lu 2021). The least change below is a guess from those misses. No binding energy was checked.", "properties": {"barrier for electrons": {"bar": "unchecked", "least_change_taken_as_resolved": "0.6 eV"}}, "failed": {"barrier for holes": "an error in a change of 1.12 eV, against a bar of 0.35 and 1.07 for predicting no change, mostly through three doubtful measurements among nine"}}, "first": {"name": "Bi2Te2S", "formula": "Bi2Te2S", "structure_type": "five planes, like Bi₂Te₃", "edges_against_the_facing_vacuum_eV": {"r2SCAN": {"valence": -5.664, "conduction": -4.424}, "HSE06": {"valence": -5.842, "conduction": -4.404}, "HSE06_with_spin_orbit_shift": {"valence": -5.607, "conduction": -5.032}}, "edges_in_this_cell's_zone": ["0.12 Å⁻¹ from Γ", "Γ"], "gap_eV": 0.576, "least_direct_gap_eV": 0.724, "vacuum_rise_from_far_to_facing_side_eV": 0.0, "before_relaxing": {"symbols": ["Te", "Bi", "S", "Bi", "Te"], "cell": [[4.5, 0.0, 0.0], [-2.25, 3.897114, 0.0], [0.0, 0.0, 18.231097]], "positions": [[0.0, 0.0, 7.0], [0.0, 2.598076, 8.5], [2.25, 1.299038, 9.115549], [0.0, 0.0, 9.731097], [0.0, 2.598076, 11.231097]]}, "relaxed": {"symbols": ["Te", "Bi", "S", "Bi", "Te"], "cell": [[4.242655, 0.0, 0.0], [-2.121328, 3.674247, 0.0], [0.0, 0.0, 21.050007]], "positions": [[0.0, 0.0, 7.0], [0.0, 2.449498, 8.779352], [2.121328, 1.224749, 10.525004], [-0.0, 0.0, 12.270655], [0.0, 2.449498, 14.050007]]}}, "second": {"name": "In2Se3-oct", "formula": "In2Se3", "structure_type": "the polar α form, whose octahedral In is nearer the other sheet for oct, and whose tetrahedral In for tet", "edges_against_the_facing_vacuum_eV": {"r2SCAN": {"valence": -6.705, "conduction": -5.499}, "HSE06": {"valence": -6.989, "conduction": -5.432}, "HSE06_with_spin_orbit_shift": {"valence": -6.934, "conduction": -5.43}}, "edges_in_this_cell's_zone": ["Γ", "Γ"], "gap_eV": 1.504, "least_direct_gap_eV": 1.504, "vacuum_rise_from_far_to_facing_side_eV": 1.433, "before_relaxing": {"symbols": ["Se", "In", "Se", "In", "Se"], "cell": [[4.0348, 0.0, 0.0], [-2.0174, 3.494239, 0.0], [0.0, 0.0, 20.217328]], "positions": [[0.0, 0.0, 7.0], [0.0, 2.329493, 8.199109], [0.0, 2.329493, 10.819109], [2.0174, 1.164746, 12.018218], [0.0, 0.0, 13.217328]]}, "relaxed": {"symbols": ["Se", "In", "Se", "In", "Se"], "cell": [[4.032916, 0.0, 0.0], [-2.016458, 3.492607, 0.0], [0.0, 0.0, 20.744168]], "positions": [[0.0, 0.0, 7.0], [-0.0, 2.328405, 8.237844], [-0.0, 2.328405, 10.748834], [2.016458, 1.164202, 12.42927], [0.0, 0.0, 13.744168]]}}, "alignment": null, "barriers_from_first_into_second_eV": null, "stack": {"principal_strains": [[-0.0244, -0.0244], [0.0263, 0.0263]], "spacing_A": 3.469, "rigid_binding_meV_per_A2": 14.31, "rise_of_second_sheet_by_the_dipole_eV": null, "before_relaxing": {"symbols": ["Te", "Bi", "S", "Bi", "Te", "Te", "Bi", "S", "Bi", "Te", "Te", "Bi", "S", "Bi", "Te", "Te", "Bi", "S", "Bi", "Te", "Te", "Bi", "S", "Bi", "Te", "Te", "Bi", "S", "Bi", "Te", "Te", "Bi", "S", "Bi", "Te", "Se", "In", "Se", "In", "Se", "Se", "In", "Se", "In", "Se", "Se", "In", "Se", "In", "Se", "Se", "In", "Se", "In", "Se", "Se", "In", "Se", "In", "Se", "Se", "In", "Se", "In", "Se", "Se", "In", "Se", "In", "Se"], "cell": [[10.951067, 0.0, 0.0], [-5.475532, 9.483901, 0.0], [0.0, 0.0, 31.223175]], "positions": [[7.039972, 1.354843, 7.0], [4.693314, 0.903229, 8.779352], [5.475534, 3.161301, 10.525004], [7.039972, 1.354843, 12.270655], [4.693314, 0.903229, 14.050007], [6.257753, 5.419372, 7.0], [3.911096, 4.967758, 8.779352], [4.693315, 7.22583, 10.525004], [6.257753, 5.419372, 12.270655], [3.911096, 4.967758, 14.050007], [3.128877, 2.709686, 7.0], [0.782219, 2.258072, 8.779352], [1.564439, 4.516144, 10.525004], [3.128877, 2.709686, 12.270655], [0.782219, 2.258072, 14.050007], [0.0, 0.0, 7.0], [3.128877, 9.032287, 8.779352], [9.386629, 1.806458, 10.525004], [0.0, 0.0, 12.270655], [3.128877, 9.032287, 14.050007], [2.346658, 6.774215, 7.0], [1e-06, 6.322601, 8.779352], [0.78222, 8.580673, 10.525004], [2.346658, 6.774215, 12.270655], [1e-06, 6.322601, 14.050007], [-0.782219, 4.064529, 7.0], [7.822191, 3.612915, 8.779352], [-2.346657, 5.870987, 10.525004], [-0.782219, 4.064529, 12.270655], [7.822191, 3.612915, 14.050007], [-1.564437, 8.129058, 7.0], [-3.911094, 7.677444, 8.779352], [2.346657, 0.451615, 10.525004], [-1.564437, 8.129058, 12.270655], [-3.911094, 7.677444, 14.050007], [1.874439, 8.299058, 24.223175], [2.656658, 6.040986, 22.985331], [2.656658, 6.040986, 20.474341], [0.310001, 6.492601, 18.793905], [1.874439, 8.299058, 17.479007], [5.003315, 5.589372, 24.223175], [5.785534, 3.3313, 22.985331], [5.785534, 3.3313, 20.474341], [3.438877, 3.782915, 18.793905], [5.003315, 5.589372, 17.479007], [8.132191, 2.879686, 24.223175], [8.91441, 0.621614, 22.985331], [8.91441, 0.621614, 20.474341], [6.567752, 1.073229, 18.793905], [8.132191, 2.879686, 17.479007], [-2.036656, 6.944215, 24.223175], [-1.254437, 4.686143, 22.985331], [-1.254437, 4.686143, 20.474341], [7.349972, 5.137758, 18.793905], [-2.036656, 6.944215, 17.479007], [1.09222, 4.234529, 24.223175], [1.874438, 1.976457, 22.985331], [1.874438, 1.976457, 20.474341], [-0.472219, 2.428072, 18.793905], [1.09222, 4.234529, 17.479007], [4.221095, 1.524843, 24.223175], [-0.472218, 8.750672, 22.985331], [-0.472218, 8.750672, 20.474341], [-2.818875, 9.202287, 18.793905], [4.221095, 1.524843, 17.479007], [0.31, 0.17, 24.223175], [6.567753, 7.395829, 22.985331], [6.567753, 7.395829, 20.474341], [4.221096, 7.847444, 18.793905], [0.31, 0.17, 17.479007]]}, "relaxed": {"symbols": ["Te", "Bi", "S", "Bi", "Te", "Te", "Bi", "S", "Bi", "Te", "Te", "Bi", "S", "Bi", "Te", "Te", "Bi", "S", "Bi", "Te", "Te", "Bi", "S", "Bi", "Te", "Te", "Bi", "S", "Bi", "Te", "Te", "Bi", "S", "Bi", "Te", "Se", "In", "Se", "In", "Se", "Se", "In", "Se", "In", "Se", "Se", "In", "Se", "In", "Se", "Se", "In", "Se", "In", "Se", "Se", "In", "Se", "In", "Se", "Se", "In", "Se", "In", "Se", "Se", "In", "Se", "In", "Se"], "cell": [[10.951067, 0.0, 0.0], [-5.475532, 9.483901, 0.0], [0.0, 0.0, 31.304875]], "positions": [[7.04058, 1.356552, 7.001279], [4.691324, 0.905257, 8.826997], [5.473976, 3.160126, 10.597506], [7.042928, 1.352382, 12.383844], [4.705293, 0.890674, 14.200002], [6.255401, 5.41872, 7.002248], [3.91484, 4.969042, 8.825686], [4.677421, 7.226035, 10.596278], [6.255957, 5.424766, 12.392824], [3.899497, 4.95591, 14.217979], [3.129927, 2.708269, 7.002482], [0.782828, 2.252178, 8.826666], [1.56353, 4.505313, 10.613515], [3.123521, 2.71162, 12.392945], [0.779802, 2.252642, 14.231408], [0.000161, 0.000366, 7.0], [3.132582, 9.033684, 8.827814], [9.393046, 1.822453, 10.602021], [0.001835, 0.00034, 12.407391], [3.144023, 9.040139, 14.222154], [2.345049, 6.775816, 7.00605], [-0.001565, 6.323412, 8.821957], [0.793683, 8.584888, 10.609688], [2.341245, 6.771773, 12.401487], [0.0029, 6.325541, 14.237808], [-0.780397, 4.065414, 7.005835], [7.821127, 3.611163, 8.826277], [-2.35848, 5.87351, 10.606948], [-0.776749, 4.070014, 12.398922], [7.811, 3.629992, 14.200917], [-1.564507, 8.126565, 7.005349], [-3.914835, 7.679938, 8.829625], [2.358324, 0.440433, 10.596011], [-1.562695, 8.121243, 12.398683], [-3.916339, 7.679627, 14.233252], [1.87336, 8.297288, 24.304875], [2.660253, 6.04128, 23.127643], [2.658347, 6.042017, 20.605333], [0.30659, 6.48876, 18.955015], [1.859266, 8.290497, 17.683007], [5.003996, 5.590495, 24.304649], [5.785615, 3.331347, 23.129026], [5.788397, 3.333887, 20.611624], [3.432638, 3.795198, 18.963835], [5.020958, 5.599025, 17.695301], [8.134293, 2.878895, 24.301755], [8.915266, 0.617964, 23.132735], [8.914181, 0.618751, 20.612088], [6.566482, 1.064103, 18.974606], [8.13958, 2.860847, 17.715075], [-2.039138, 6.943503, 24.304111], [-1.25666, 4.689539, 23.126973], [-1.253456, 4.685305, 20.604664], [7.358158, 5.14479, 18.968133], [-2.033639, 6.945741, 17.674725], [1.091736, 4.236337, 24.29946], [1.870745, 1.976395, 23.127964], [1.872148, 1.974867, 20.607001], [-0.456776, 2.42025, 18.959607], [1.093549, 4.239097, 17.671389], [4.219398, 1.524479, 24.300878], [-0.472328, 8.748149, 23.128645], [-0.474133, 8.751043, 20.608034], [-2.827168, 9.196461, 18.962369], [4.210251, 1.540427, 17.714185], [0.313133, 0.168623, 24.304573], [6.568623, 7.395602, 23.129529], [6.568061, 7.398505, 20.608854], [4.217593, 7.85669, 18.957837], [0.307088, 0.166784, 17.669683]]}}, "notes_on_the_results": {"why_null": "Values of alignment, barriers_from_first_into_second_eV and rise_of_second_sheet_by_the_dipole_eV that aren't known to be sound are left out."}, "run_times": ["HSE06 bands of a free sheet in our DFT code, on 12×12 k-points (5 atoms): 15 s on 16 vCPUs (AMD EPYC).", "HSE06 bands of a free sheet with spin–orbit coupling in our DFT code, on 12×12 k-points (5 atoms): 1,096 s on 16 vCPUs (Intel Xeon).", "r²SCAN bands of a free sheet with spin–orbit coupling in our DFT code, on 24×24 k-points (5 atoms): 25 s on 16 vCPUs (Intel Xeon).", "single point in r²SCAN+rVV10, in our DFT code (70 atoms): 25 s on 16 vCPUs (AMD EPYC).", "single point in r²SCAN+rVV10, in our DFT code, 2 runs (35 atoms): 31 to 44 s each on 8 vCPUs (AMD EPYC, Intel Xeon)."]}